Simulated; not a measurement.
{"formula": "RuMo2Se4", "space_group": "P-1", "property": "Mössbauer parameters", "of": {"nucleus": "99Ru"}, "method": {"name": "r²SCAN", "program": "dft", "known_error": "In our tests its isomer shifts missed 11 measured ones by 0.06 mm/s on average, of a range of 1.9."}, "notes": ["The parameters are for atoms at rest. Velocities are for the γ ray of 89.4 keV. The coupling is eQVzz, for the excited level's tabulated quadrupole moment Q of +231 mb (Stone, IAEA, INDC(NDS)-0833, 2021).", "The isomer shift is against Ru metal, from the density at the nucleus by a straight line that is fitted to the measured shifts of 11 sites. Four of those are complex ions, which we calculated in salts of our own choice. We haven't compared this nucleus's calculated couplings with measured ones.", "Where the asymmetry is near 1, the signs and Vzz's axis say little."], "structure": {"cell": {"a": 6.705, "b": 6.709, "c": 6.814, "alpha": 92.14, "beta": 94.38, "gamma": 94.02}, "sites": [["Ru", "2i", 0.0504, 0.4108, 0.238], ["Mo", "2i", 0.0845, 0.7625, 0.448], ["Mo", "2i", 0.2633, 0.4589, 0.5906], ["Se", "2i", 0.1222, 0.285, 0.8825], ["Se", "2i", 0.2304, 0.1311, 0.3809], ["Se", "2i", 0.2769, 0.7873, 0.7835], ["Se", "2i", 0.3705, 0.6265, 0.2716]], "relaxed_in": "r²SCAN", "starting_structure": "a calculated one from the Materials Project"}, "values": {"sites": {"Ru": {"isomer_shift_mm_per_s": -0.37, "quadrupole_coupling_mm_per_s": 0.31, "Vzz_1e21_V_per_m2": 3.96, "asymmetry": 0.93, "Vzz_axis": "towards a neighbouring Se"}}}, "ground_state": {"method": "r²SCAN", "program": "dft", "energy_above_hull_meV_per_atom": 0, "magnetic_order": "none"}, "notes_on_the_results": {"notes": ["By Löwdin's projections, Ru's d orbitals hold 7.19 electrons, and dxy + dx²−y² − (dxz + dyz)/2 − dz² is +0.02, with z along the axis of Vzz. These counts move charge from anions to cations, so they compare only between sites with like neighbours, and to about 0.03 electron. A positive imbalance makes Vzz more positive, but uneven p orbitals, which aren't counted, often outweigh it.", "The remaining notes are on the crystal's structure and ground state.", "At its size, the gap in r²SCAN is typically 20 to 40% too narrow, by our tests, and can be under half the real one."]}, "run_times": {"this_property": ["r²SCAN single point with electric field gradients (14 atoms, 128 k-points): 15 s on 16 vCPUs (AMD EPYC).", "r²SCAN single point (14 atoms, 128 k-points): 23 s on 16 vCPUs (AMD EPYC).", "Together these used 10 vCPU-minutes."]}}